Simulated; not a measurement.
{"formula": "Y2CoZn", "space_group": "P4/mmm", "property": "magnetocrystalline anisotropy and orbital moments", "method": {"name": "r²SCAN with spin–orbit coupling, in the projected form, by second variation, summed by tetrahedra", "program": "dft", "known_error": "On 20 ferromagnetic metals in our tests, given their measured structures and orders, it had the measured easy direction for 16 and the anisotropy constant within a factor of two for 10, but another order can reverse its sign. r²SCAN has no unique form for spins that can tilt. On 60 random magnets with small cells, in the DFT code but with smearing, older PAW data and coarser k-meshes, the spin–orbit part in its multicollinear form, which we trust less, differed from the projected form's by a median of 21%, and had the other sign for 6. In the projected form, second variation came within 10% of self-consistent runs for 56 of the 58 of those that had both."}, "notes": ["The anisotropy is for 0 K, and includes the dipolar energy. We haven't tested the orbital moments against measurements.", "The remaining notes are on the crystal's structure and ground state.", "r²SCAN can give a metal moments that are too large, or that the real one lacks, and can choose the wrong order."], "structure": {"cell": {"a": 3.458, "c": 7.081}, "sites": [["Y", "2g", 0, 0, 0.2331], ["Co", "1c", 0.5, 0.5, 0], ["Zn", "1d", 0.5, 0.5, 0.5]], "relaxed_in": "r²SCAN", "starting_structure": "a calculated one from the Alexandria database"}, "values": {"anisotropy_constant_MJ_per_m3": -0.059, "anisotropy_energy_meV_per_magnetic_atom": -0.031, "easy_plane_at_right_angles_to": "c", "direction_is_clear_of_the_k_point_error": true, "orbital_moments_μB": {"spins along c": {"Y": -0.007, "Co": 0.059}, "spins along a": {"Y": -0.006, "Co": 0.061}}}, "ground_state": {"method": "r²SCAN", "program": "dft", "energy_above_hull_meV_per_atom": 0, "magnetic_order": "antiferromagnetic"}, "notes_on_the_results": {"notes": ["In the calculated order, spins are parallel out to 6.92 Å, and opposed in all of the Co–Co pairs at 7.08 Å and in none at 7.73 Å. The real crystal's pattern can be another.", "Spin–orbit coupling is added to the collinear state by second variation. In r²SCAN the spin moments within atomic spheres are Y ±0.14, Co ±1.54 μB.", "The spins lie in the plane at right angles to c. Along c they cost 0.0311 meV per magnetic atom more, so K = −0.059 MJ/m³, to within about 0.008 from the k-points and how they are summed.", "In meV per magnetic atom, the energy along a less that along c is made of −0.0248 from spin–orbit coupling in second variation with smearing, +0.0017 from removing the smearing and −0.0080 from the dipolar fields between the atoms (without a sample's shape). Half the change in each element's spin–orbit energy is Y +0.0063, Co −0.0293, Zn −0.0014. That splits what two elements cause together equally between them, and would add up to the first part if second order were exact.", "Orbital moments are means over a site's atoms, projected on orthogonalised (Löwdin) atomic orbitals, in second variation, and positive where parallel to the atom's spin.", "The dipolar part is summed over the spin density of the run without spin–orbit coupling. It leaves out each atom's field on itself, taking an atom to be all the points that lie nearest to it. With touching spheres as the atoms, it would be −0.0076 meV per magnetic atom, in place of −0.0080.", "In its projected form, r²SCAN sees the spin density only along the direction that is being tested, so a tilt of the spins away from that direction has no exchange field.", "The finest k-mesh has 2,904 points. The directions' energies are summed on it by tetrahedra, which have no smearing but converge more slowly with the k-mesh. The density, the spin and orbital moments and the elements' shares have a Gaussian smearing of 0.1 eV. The PAW data and the cutoff, of 561 eV, are the defaults of the DFT code."]}, "run_times": {"this_property": ["r²SCAN single point (8 atoms, 363 k-points, spin-polarised): 31 s on 4 vCPUs (Intel Xeon).", "NumPy and SciPy, dipolar sum over the spin density: 5 s on 4 vCPUs (Intel Xeon).", "r²SCAN single point with force-theorem magnetic anisotropy, continued from the converged state (8 atoms, 363 k-points, 2,904-point k-mesh for the non-self-consistent bands, spin-polarised): 6.7 min on 4 vCPUs (Intel Xeon).", "Together these used 29 vCPU-minutes."]}}